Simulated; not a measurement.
{"material": "amorphous SiO₂/largely crystalline HfO₂ with an oxide layer of 75% Zr and 25% Ti", "family": "dipole layers between amorphous silica and largely crystalline hafnia", "design": {"dopant": "Zr", "codopant": "Ti", "share": 25}, "added_cations_1e14_per_cm2": {"Ti": 1.81, "Zr": 5.44}, "method": "Learned potentials made this structure. NEP89 quenched the two films, and PET-MAD relaxed them, and then, with every mass set to 25 u, melted the middle of the stack at 5000 K, held it at 3200 K for 4.5 ps, cooled it to 1400 K in 9 ps and then to 100 K, and relaxed it. r²SCAN at 500 eV (PAW, Γ point, dipole correction) then relaxed it for up to 12 steps, towards 0.12 eV/Å. Atoms tagged 0 stayed where the potentials put them, and those tagged 2 moved as one body. The undoped stacks' and crystalline oxides' values were calculated beforehand in the DFT code, with the same PAW files. A threshold shift is the vacuum step of a blank, which is the same stack with a layer of HfO₂, less this stack's.", "check_against_measurements": "This method missed its check: for six elements, differences between mean shifts were 0.32 V off, where 0.25 was allowed and predicting no change gives 0.44. That supports a large change's direction, and not its size. The other quantities are unchecked. Measured with Ti alone, in other stacks: about +0.25 V for 1 nm of its oxide (Maeng et al., Applied Physics Letters 96, 082905, 2010). No measured shift was compared for Zr.", "limits": "There is no silicon channel, gate metal or fixed charge, and the layer was put at the interface by hand. The potentials have no explicit long-range electrostatics. PET-MAD's energies favour large dipoles more than r²SCAN's do, so it probably exaggerates differences between layers. The slab's free faces can set its gap. The melt's height is fixed by an assumed volume for each oxide, which the added thickness mostly repeats.", "note": "This is one small glass. Its step scatters from glass to glass by 0.6 to 1.2 V, depending on the layer, so only the mean of many is a prediction. A state's shares are as the DFT code divides it among the atoms, and another division would give other shares.", "zero_of_the_shifts": "The blank only adds HfO₂ to HfO₂, which should shift nothing, yet its vacuum step lies 0.26 ± 0.05 V from that of the stack with no layer, for an unknown cause. So the zero of these shifts is unsure by about that much, and those from the blank were mostly more negative than the measured ones. This layer's mean shift is negative from the blank and positive from the stack with no layer, so the calculation doesn't show which way it moves a threshold.", "threshold_shift_of_all_cells_V": {"mean": -0.047, "standard_error": 0.061, "cells": 127, "mean_from_the_stack_with_no_layer": 0.218}, "r2SCAN": {"vacuum_step_hafnia_less_silica_eV": -1.805, "slab_gap_eV": 2.787, "highest_filled_state_shares": {"O": 0.95, "Si": 0.0, "Hf": 0.05, "Zr": 0.0, "Ti": 0.0}, "lowest_empty_state_shares": {"O": 0.2, "Si": 0.0, "Hf": 0.03, "Zr": 0.01, "Ti": 0.76}, "threshold_shift_V": 0.703, "largest_force_left_eV_per_angstrom": 0.087, "dopants": {"Ti": {"effective_coordination_number": 4.26, "oxygen_bond_angstrom": 1.909, "share_of_its_oxygens_on_Si": 0.2, "share_of_its_oxygens_on_Hf": 0.8}, "Zr": {"effective_coordination_number": 5.23, "oxygen_bond_angstrom": 2.081, "share_of_its_oxygens_on_Si": 0.41, "share_of_its_oxygens_on_Hf": 0.63}}, "Si_O_Si_bridges": 42, "oxygens_on_one_Si": 13, "O_O_bonds": 0}, "structure_from_the_learned_potentials": {"cell_angstrom": [10.5, 10.5, 29.0], "elements": "O Si O Si O O Si Si O Si O Si O O O O Si O O O O Si Si O O O Si O O O O O Si O O O O Si O O O O Si O O Si Si Si O O O Si O O Si O O O O O O Si Si O O O O O Si Si Si Si O O O O O Hf O Hf O Hf O O O O Hf O O O Hf O O O Hf Hf O O O O O Hf O O O Hf O O O O O Hf Hf Hf Hf Hf Hf O O Hf O O O O Hf Hf O Hf O O Hf O Hf O O O O Hf Hf Hf O O O O O O O Zr O Ti O Zr O O O Zr O O Zr Zr O O O Zr O Ti O O", "tags": "110001111000001110101000011001101010100010010100000011001001111111111100121211121111221212211211111221221222122112122122212212122222111122121211111111111111111111111111", "positions_angstrom": [[2.138, 7.396, 10.7], [6.837, 1.09, 10.689], [5.775, 4.204, 5.638], [0.482, 7.724, 6.282], [7.397, 4.171, 7.648], [3.014, 3.793, 10.073], [4.939, 9.693, 11.987], [1.877, 6.803, 12.192], [6.805, 5.9, 14.491], [7.151, 4.893, 6.201], [1.87, 5.605, 8.517], [2.647, 4.184, 8.527], [4.549, 8.046, 6.54], [10.038, 4.964, 7.513], [6.698, 2.374, 9.709], [7.421, 5.287, 9.822], [6.404, 6.507, 9.885], [0.224, 9.252, 5.737], [7.419, 7.8, 9.971], [6.677, 8.81, 7.652], [4.29, 9.073, 10.591], [1.114, 0.074, 6.19], [10.056, 5.0, 5.882], [2.691, 8.866, 8.443], [0.391, 0.531, 7.558], [0.826, 2.758, 10.749], [2.309, 2.942, 11.253], [0.072, 7.45, 7.857], [1.223, 1.496, 5.409], [10.046, 5.901, 9.951], [1.378, 0.639, 13.512], [8.544, 4.627, 5.378], [2.735, 8.817, 10.104], [0.797, 4.043, 5.402], [3.031, 1.538, 11.521], [3.434, 2.932, 5.693], [6.88, 10.31, 9.75], [5.918, 7.465, 7.171], [4.088, 4.281, 7.792], [10.306, 6.548, 5.4], [3.296, 6.004, 12.59], [8.363, 1.619, 7.743], [0.286, 5.98, 8.538], [9.019, 3.48, 10.394], [2.669, 10.062, 6.243], [8.798, 5.054, 10.56], [9.507, 0.617, 8.365], [7.537, 9.067, 8.998], [5.611, 6.534, 8.463], [2.092, 7.518, 6.23], [8.942, 9.605, 8.47], [4.738, 3.371, 6.596], [8.14, 1.328, 11.65], [9.824, 1.03, 9.886], [7.131, 2.637, 8.133], [1.788, 3.089, 7.655], [8.656, 5.41, 12.134], [5.706, 2.26, 7.366], [6.842, 6.506, 6.234], [5.799, 8.58, 12.779], [1.764, 7.888, 13.38], [9.783, 2.198, 11.016], [3.12, 4.703, 13.602], [5.547, 6.317, 11.216], [2.34, 3.578, 12.771], [9.61, 4.817, 15.26], [5.696, 0.632, 11.762], [1.839, 9.886, 10.985], [2.386, 0.252, 12.28], [9.432, 8.888, 15.055], [1.808, 2.898, 6.018], [3.081, 8.616, 6.877], [0.973, 8.139, 18.921], [2.093, 9.193, 23.619], [9.486, 1.624, 15.383], [5.593, 9.191, 23.614], [9.029, 0.45, 19.978], [0.335, 6.244, 18.891], [9.248, 5.676, 20.073], [3.844, 2.793, 23.181], [4.2, 8.095, 18.827], [3.751, 1.642, 19.498], [5.664, 0.373, 20.047], [3.02, 0.754, 15.655], [3.846, 4.263, 21.79], [7.345, 4.262, 21.799], [8.337, 1.281, 13.751], [2.102, 6.75, 23.563], [6.413, 6.305, 17.306], [0.343, 4.266, 21.802], [7.342, 2.789, 23.185], [2.648, 2.931, 18.547], [2.74, 8.391, 16.598], [9.092, 6.749, 23.57], [2.076, 4.228, 17.036], [2.091, 9.534, 18.171], [5.363, 2.791, 19.281], [7.896, 3.344, 13.706], [2.176, 5.676, 19.861], [2.097, 3.942, 23.61], [7.347, 1.536, 21.599], [5.036, 0.871, 16.195], [3.851, 6.791, 21.604], [0.336, 1.54, 21.604], [0.806, 0.474, 17.679], [5.596, 5.38, 22.087], [0.341, 9.511, 21.805], [7.346, 6.789, 21.608], [3.91, 5.531, 17.74], [3.842, 9.511, 21.798], [9.091, 3.94, 23.618], [8.255, 6.4, 15.927], [0.122, 1.365, 19.352], [3.844, 8.042, 23.191], [9.543, 3.223, 16.602], [0.343, 8.044, 23.198], [9.093, 5.381, 22.094], [5.439, 9.274, 16.546], [5.594, 1.497, 23.551], [7.343, 8.041, 23.195], [3.842, 1.536, 21.599], [1.288, 6.162, 17.011], [7.345, 9.508, 21.8], [5.595, 6.747, 23.564], [7.308, 1.938, 19.408], [0.342, 2.793, 23.189], [3.951, 0.238, 18.066], [5.594, 0.125, 22.081], [0.345, 6.792, 21.613], [9.091, 9.192, 23.623], [2.092, 0.128, 22.087], [5.591, 3.939, 23.611], [7.544, 6.349, 19.299], [7.192, 8.278, 19.155], [0.321, 4.141, 18.023], [9.028, 6.402, 17.781], [2.091, 1.501, 23.555], [9.092, 0.129, 22.088], [5.895, 9.566, 18.56], [2.096, 5.382, 22.088], [2.034, 0.348, 19.933], [9.089, 1.498, 23.562], [0.434, 9.429, 15.568], [5.506, 5.657, 19.858], [2.346, 5.096, 14.977], [4.2, 7.065, 14.81], [8.884, 9.858, 13.899], [6.321, 3.628, 14.768], [6.605, 0.86, 17.74], [1.264, 0.878, 15.348], [8.183, 8.429, 15.996], [4.636, 7.398, 16.623], [9.085, 2.241, 18.331], [1.128, 2.76, 15.945], [7.441, 3.992, 16.436], [5.743, 4.27, 17.891], [6.387, 1.432, 14.729], [0.761, 5.674, 12.479], [9.864, 4.414, 13.287], [1.524, 7.384, 15.296], [9.951, 2.399, 12.705], [7.39, 4.047, 19.0], [9.938, 7.296, 14.816], [5.427, 6.663, 13.164], [4.948, 2.955, 16.432], [3.836, 6.442, 19.578], [4.704, 4.383, 13.782], [3.671, 10.019, 12.954]]}, "structure_after_r2SCAN": {"cell_angstrom": [10.5, 10.5, 29.0], "elements": "O Si O Si O O Si Si O Si O Si O O O O Si O O O O Si Si O O O Si O O O O O Si O O O O Si O O O O Si O O Si Si Si O O O Si O O Si O O O O O O Si Si O O O O O Si Si Si Si O O O O O Hf O Hf O Hf O O O O Hf O O O Hf O O O Hf Hf O O O O O Hf O O O Hf O O O O O Hf Hf Hf Hf Hf Hf O O Hf O O O O Hf Hf O Hf O O Hf O Hf O O O O Hf Hf Hf O O O O O O O Zr O Ti O Zr O O O Zr O O Zr Zr O O O Zr O Ti O O", "tags": "110001111000001110101000011001101010100010010100000011001001111111111100121211121111221212211211111221221222122112122122212212122222111122121211111111111111111111111111", "positions_angstrom": [[2.232, 7.391, 10.649], [6.911, 1.124, 10.707], [5.775, 4.204, 5.638], [0.482, 7.724, 6.282], [7.397, 4.171, 7.648], [3.036, 3.785, 10.051], [4.99, 9.764, 11.933], [1.952, 6.811, 12.136], [6.859, 6.044, 14.436], [7.151, 4.893, 6.201], [1.87, 5.605, 8.517], [2.647, 4.184, 8.527], [4.549, 8.046, 6.54], [10.038, 4.964, 7.513], [6.796, 2.411, 9.724], [7.436, 5.261, 9.858], [6.417, 6.498, 9.863], [0.224, 9.252, 5.737], [7.448, 7.777, 9.938], [6.677, 8.81, 7.652], [4.321, 9.15, 10.549], [1.114, 0.074, 6.19], [10.056, 5.0, 5.882], [2.691, 8.866, 8.443], [0.391, 0.531, 7.558], [0.87, 2.703, 10.745], [2.363, 2.903, 11.213], [0.072, 7.45, 7.857], [1.223, 1.496, 5.409], [10.046, 5.975, 9.942], [1.478, 0.686, 13.523], [8.544, 4.627, 5.378], [2.766, 8.84, 10.089], [0.797, 4.043, 5.402], [3.082, 1.495, 11.452], [3.434, 2.932, 5.693], [6.934, 10.314, 9.799], [5.918, 7.465, 7.171], [4.088, 4.281, 7.792], [10.306, 6.548, 5.4], [3.369, 6.05, 12.577], [8.363, 1.619, 7.743], [0.286, 5.98, 8.538], [9.151, 3.699, 10.88], [2.669, 10.062, 6.243], [8.798, 5.253, 10.661], [9.507, 0.617, 8.365], [7.537, 9.067, 8.998], [5.611, 6.534, 8.463], [2.092, 7.518, 6.23], [8.942, 9.605, 8.47], [4.738, 3.371, 6.596], [8.202, 1.407, 11.674], [9.759, 1.158, 9.857], [7.131, 2.637, 8.133], [1.788, 3.089, 7.655], [8.678, 5.789, 12.183], [5.706, 2.26, 7.366], [6.842, 6.506, 6.234], [5.899, 8.662, 12.681], [1.823, 7.954, 13.264], [9.818, 2.216, 11.097], [3.31, 4.677, 13.492], [5.53, 6.356, 11.168], [2.491, 3.562, 12.703], [9.762, 4.987, 15.1], [5.73, 0.716, 11.747], [1.85, 9.866, 11.004], [2.431, 0.249, 12.273], [9.511, 9.054, 14.966], [1.808, 2.898, 6.018], [3.081, 8.616, 6.877], [1.232, 8.385, 18.756], [2.32, 9.507, 23.49], [9.563, 1.808, 15.423], [5.82, 9.505, 23.486], [9.243, 0.675, 19.845], [0.532, 6.502, 18.702], [9.48, 6.01, 19.938], [4.071, 3.107, 23.052], [4.36, 8.416, 18.688], [3.996, 1.946, 19.386], [5.882, 0.652, 19.92], [3.166, 1.059, 15.555], [4.073, 4.577, 21.661], [7.573, 4.576, 21.67], [8.456, 1.415, 13.785], [2.329, 7.064, 23.435], [6.596, 6.589, 17.192], [0.57, 4.58, 21.674], [7.57, 3.103, 23.057], [2.883, 3.204, 18.423], [2.95, 8.781, 16.439], [9.32, 7.063, 23.442], [2.33, 4.484, 16.892], [2.4, 9.771, 18.104], [5.613, 3.078, 19.165], [8.009, 3.495, 13.582], [2.389, 5.97, 19.735], [2.324, 4.256, 23.482], [7.575, 1.851, 21.471], [5.127, 1.142, 16.066], [4.079, 7.105, 21.476], [0.563, 1.854, 21.476], [1.064, 0.675, 17.548], [5.823, 5.694, 21.958], [0.568, 9.825, 21.676], [7.574, 7.103, 21.48], [4.115, 5.827, 17.632], [4.069, 9.825, 21.67], [9.319, 4.254, 23.49], [8.39, 6.57, 15.793], [0.352, 1.545, 19.238], [4.072, 8.356, 23.063], [9.747, 3.486, 16.518], [0.57, 8.359, 23.07], [9.321, 5.695, 21.966], [5.621, 9.574, 16.411], [5.822, 1.811, 23.422], [7.571, 8.355, 23.066], [4.069, 1.85, 21.47], [1.57, 6.457, 16.789], [7.573, 9.823, 21.672], [5.822, 7.061, 23.436], [7.554, 2.238, 19.288], [0.569, 3.107, 23.06], [4.218, 0.564, 17.944], [5.822, 0.439, 21.953], [0.573, 7.106, 21.484], [9.319, 9.506, 23.494], [2.319, 0.442, 21.959], [5.818, 4.253, 23.483], [7.762, 6.642, 19.161], [7.41, 8.567, 19.007], [0.55, 4.508, 17.85], [9.232, 6.668, 17.621], [2.319, 1.815, 23.427], [9.319, 0.443, 21.96], [6.179, 9.897, 18.393], [2.324, 5.696, 21.96], [2.288, 0.631, 19.818], [9.317, 1.812, 23.433], [0.496, 9.61, 15.52], [5.712, 5.963, 19.74], [2.714, 4.95, 14.945], [4.27, 7.241, 14.742], [9.003, 10.011, 13.793], [6.474, 3.844, 14.675], [6.925, 1.153, 17.647], [1.373, 1.099, 15.349], [8.241, 8.599, 15.87], [4.807, 7.698, 16.501], [9.393, 2.598, 18.336], [1.234, 2.935, 15.922], [7.625, 4.271, 16.338], [5.954, 4.567, 17.777], [6.515, 1.645, 14.659], [0.863, 5.658, 12.382], [9.866, 4.496, 13.122], [1.627, 7.775, 15.224], [10.084, 2.367, 12.778], [7.614, 4.372, 18.875], [10.05, 7.491, 14.728], [5.481, 6.767, 13.096], [5.129, 3.229, 16.341], [4.033, 6.74, 19.439], [4.916, 4.443, 13.538], [3.735, 10.034, 12.934]]}, "run_times": ["melt and quench of 2 cells with the learned potential PET-MAD, 64 runs (168 atoms): 2,771 to 4,837 s each on 4 vCPUs (AMD EPYC, Intel Xeon).", "r²SCAN relaxation, 128 runs (168 atoms): 106 to 725 s each on 16 vCPUs (AMD EPYC, Intel Xeon).", "HSE06 single point, 4 runs (168 atoms): 511 to 561 s each on 16 vCPUs (AMD EPYC)."]}